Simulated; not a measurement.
{"formula": "Eu2VO4", "space_group": "C2/m", "property": "orbital make-up of the electronic states", "method": {"name": "r²SCAN+U (U = 1 eV on V), with Löwdin's projections of the states", "program": "our DFT code", "known_error": "In our tests on eleven compounds of Cr to Ni, VASP's U, which acts on other orbitals than our DFT code's, gave the d states 1 to 9 points more of the valence edge, in one made the lowest empty state another band's, and moved the d states' centre up by up to 0.4 eV and the anion's p down by up to 0.6 in the five where those were compared, while another choice of orbitals often changes a share by 10 to 60% of itself."}, "notes": ["Our DFT code projects the states on free atoms' orbitals, made orthogonal by Löwdin's method, and our own script averages over energy, so counts and shares are approximate.", "A shell's centre is the mean energy of the middle 80% of its filled states, over all its element's atoms, and its marks are the means around their 10% and 90% points. Its count includes its share of the bonds, so a formally empty shell has one too.", "What a shell has below the lowest energy that is counted, as in the 2s bands of N, O and F, is left out, so its count can be short.", "Energies are from the Fermi level, and states are counted down to −12 eV. A shell may have gaps between its marks, so its centre is a mean and needn't be a level. Weight in a distant band can pull a mark far out, and the centre too.", "The U lowers the filled states of the shell that it acts on and raises the empty ones, so these figures depend on its size.", "Densities of states are of both spins, and are converged to about 5%, except beside narrow peaks and in dips. Those at the Fermi level are averaged over about 0.1 eV, so beside a steep edge they take in its tail.", "The rest of the states lies in shells that aren't named, such as most elements' outer s, or in no orbital, as between the atoms. Most metals' empty p shells aren't projected on, so their neighbours' counts and shares take in part of that weight.", "The d shell of Eu is wide enough to take in part of the neighbours' states, so its weight in the filled states and at the Fermi level can be too high.", "These states are calculated without spin–orbit coupling, which would split Eu 4f.", "The remaining notes are on the crystal's structure and ground state.", "r²SCAN can make the volume of a compound of divalent Eu 5% too small.", "r²SCAN+U can choose the wrong magnetic order, or give one to a crystal that really has none.", "With a U, an order of the d orbitals can distort a crystal far more than it really does."], "caution": "The crystal's structure or ground state is in some doubt; see the notes after the results.", "values": {"filled_shells": {"Eu 5d": {"electrons_per_atom": 1.0, "centre_eV": -4.62, "lower_mark_eV": -6.4, "upper_mark_eV": -2.5}, "Eu 4f": {"electrons_per_atom": 6.6, "centre_eV": -0.47, "lower_mark_eV": -0.8, "upper_mark_eV": -0.2}, "V 3d": {"electrons_per_atom": 3.1, "centre_eV": -3.52, "lower_mark_eV": -6.8, "upper_mark_eV": -0.3}, "O 2p": {"electrons_per_atom": 4.9, "centre_eV": -4.56, "lower_mark_eV": -6.5, "upper_mark_eV": -3.2}}, "states_at_the_fermi_level_per_eV_per_atom": 1.09, "mean_states_per_eV_per_atom_in_ranges_from_the_fermi_level": {"−1.5 to 0 eV": 1.42, "−0.3 to 0 eV": 1.52, "0 to 0.3 eV": 0.5, "0 to 1.5 eV": 0.21}, "shares_at_the_fermi_level_percent": {"Eu 4f": 80, "V 3d": 12, "O 2p": 6, "Eu 5d": 1, "the rest": 1}, "states_at_the_fermi_level_per_eV_per_atom_of_its_element": {"Eu 5d": 0.037, "Eu 4f": 3.07, "V 3d": 0.88, "O 2p": 0.12}}, "structure": {"cell": {"a": 13.006, "b": 3.769, "c": 3.855, "beta": 106.98}, "sites": [["Eu", "4i", 0.3555, 0, 0.3544], ["V", "2a", 0, 0, 0], ["O", "2b", 0, 0.5, 0], ["O", "2c", 0, 0, 0.5], ["O", "4i", 0.1677, 0, 0.1689]], "relaxed_in": "r²SCAN+U (U = 1 eV on V)", "starting_structure": "a measured one from the Crystallography Open Database"}, "ground_state": {"method": "r²SCAN+U", "program": "our DFT code", "energy_above_hull_meV_per_atom": 0, "magnetic_order": "ferromagnetic", "kind_of_order_is_decided_in_this_method": false}, "notes_on_the_results": {"notes": ["Within 1.5 eV of the Fermi level the density of states, per eV and atom and averaged over about 0.1 eV, is highest (3.39) at −0.35 eV. It stays above half of that from −0.72 to −0.23 eV. Within 1.5 eV of the Fermi level it is lowest (0.052) at the upper end of that range.", "The remaining notes are on the crystal's structure and ground state.", "The crystal's structure is within 0.1 Å of space group I4/mmm.", "The crystal's relaxation began in space group I4/mmm with 7 atoms in the primitive cell, and didn't keep that symmetry.", "Learned potentials relaxed some other structures of this formula and put them higher, and DFT didn't calculate them, so one may still be lower.", "The lowest calculated mixture of competing phases rests on the fitted energy of V, with which that metal's compounds are usually off by 0.1 eV for each of its atoms, and seldom by over 0.3. Alloys and other metal-rich compounds of V are left out in r²SCAN+U, and one of them might lower the mixture.", "The magnetic order is undecided, since an order that lay near or below parallel spins in rougher runs has no final run on this structure.", "Relaxing the crystal in its magnetic order failed or led to another order, so its structure is not its own minimum.", "The electrons with a U may settle in several states, and this is the lowest that a search found in this cell.", "r²SCAN puts europium's filled 4f states too high, which often closes a gap, and then makes its magnetic order unreliable. In that functional the crystal's electrons nearly fill whole bands, so the real one may well be a semiconductor."]}, "run_times": {"this_property": ["Our DFT code, r²SCAN+U single point with density of states (14 atoms, 500 k-points, 2,916-point k-mesh for the density of states, spin-polarised): 3.5 min on 16 vCPUs (AMD EPYC)."]}}